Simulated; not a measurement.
{"formula": "TlAgTe", "space_group": "Pnma", "property": "point defect", "of": {"defect": "Ag on Tl's site"}, "method": {"name": "HSE06 supercell at one k-point, with the atoms held where r²SCAN+rVV10 left them after a search in PBEsol, and corrected for its size", "program": "VASP 6.6.1, with our DFT code for the band gap and the permittivities, our DFT code for the step to the valence-band top, and pydefect 0.10.1 for the correction", "known_error": "This sort of defect wasn't checked systematically, but donors' levels deeper than 0.1 eV were 0.3 eV from measured ones on average, and anion vacancies' 0.5 eV. Any check of this hybrid's levels against measurement, here or in the notes, used r²SCAN's step from the supercell's highest filled level to the valence-band top. None was repeated with the hybrid's own step, which is used here. That step is calculated in our DFT code, and is taken to be the same in VASP. At its one k-point the perfect supercell has relaxed to a structure that differs by 0.09 Å (root mean square) from the crystal's own cell. The band edges are that cell's, and the supercell's may differ, so the levels' places in the gap are less sure."}, "notes": ["Charges from +2 to −2 were calculated, in a supercell of 48 atoms whose images lie 11.7 Å apart. There, at one mean-value k-point, away from Γ, VASP relaxed 19 defect structures with PBEsol, and then, with r²SCAN+rVV10, the best at each charge that the defect held. A relaxation stops, often at its first step in the second functional, once it is predicted to gain under 4 meV more in the first or 8 meV in the second, and that gain is counted. One that runs out of steps may have up to 50 meV left. The size correction (after Kumagai and Oba) uses a static permittivity of 30 to 44 by axis.", "An electron that might trap itself beside it wasn't sought. Only the nearest neighbours are listed, so longer bonds may be left out.", "The remaining notes are on the crystal's structure and ground state.", "r²SCAN+rVV10 puts Cu's and Ag's filled d levels too high, so such a compound's gap is typically 0.6 to 1.1 eV too narrow, and can close.", "With spin–orbit coupling a gap in r²SCAN+rVV10 is usually too narrow, so it needn't be nearer the real one than the gap without."], "caution": "Some of these results are doubtful; see the notes after them.", "values": {"host_band_gap_eV": 1.08, "stable_charges": [0, -2], "transition_levels": [{"charges": "0/-2", "above_valence_band_eV": 0.99, "below_conduction_band_eV": 0.1}]}, "structure": {"cell": {"a": 8.696, "b": 4.885, "c": 7.823}, "sites": [["Tl", "4c", 0.0144, 0.25, 0.1761], ["Ag", "4c", 0.335, 0.25, 0.916], ["Te", "4c", 0.1842, 0.25, 0.6013]], "relaxed_in": "r²SCAN+rVV10", "starting_structure": "a measured one from the Crystallography Open Database"}, "ground_state": {"method": "r²SCAN+rVV10", "program": "our DFT code", "energy_above_hull_meV_per_atom": 0, "magnetic_order": "none"}, "notes_on_the_results": {"notes": ["VASP then ran HSE06 on three of the defect's structures and on the perfect cell, with the atoms held. Those are the states that were stable in r²SCAN or might become so, with any other spin that lay lowest in PBEsol but that neither of the two could hold, and the hybrid hasn't tested any other charge. The valence-band top is the perfect cell's highest level, moved by HSE06's own step from its k-point to the true top, and the gap of 1.1 eV is HSE06's by our DFT code. These values leave out spin–orbit coupling, which narrows the ground state's gap by 0.25 eV. The step from the perfect cell's highest filled level to the valence-band top is 0.26 eV, by two HSE06 runs in our DFT code on r²SCAN+rVV10's structures: the perfect supercell at its one k-point, and the crystal's own cell on a k-mesh. Having only one k-point shifts that level, usually downwards through the exact exchange, and counting the step from it cancels that error.", "As the Fermi level rises through the gap, the defect's charge goes from 0 to −2. (0/−2) lies 0.99 eV above the valence-band top and 0.10 eV below the conduction-band bottom. It takes more than one electron at once (negative U), and there the charge −1 lies 0.28 eV higher. No positive state was found to be stable in the gap.", "Counting from the valence-band top, the study from r²SCAN+rVV10's energies, in the same gap, has (0/−2) at 0.87 eV.", "At a charge of 0, it has 3 Te at 2.83 to 2.90 Å, 3 Ag at 2.84 to 3.15 Å and 1 Tl at 3.01 Å, where Tl had 6 Ag at 3.35 to 3.96 Å, 6 Te at 3.46 to 3.64 Å and 2 Tl at 3.69 Å (of which 2 Tl are now 4.06 to 4.12 Å away, 3 Ag are now 4.02 to 5.35 Å away and 3 Te are now 4.56 to 5.21 Å away), and lies 1.9 Å off the site. At a charge of −2, it has 5 Ag at 2.74 to 3.77 Å, 2 Te at 2.88 to 2.96 Å and 2 Tl at 3.15 to 3.45 Å, where Tl had 6 Ag at 3.35 to 3.96 Å, 6 Te at 3.46 to 3.64 Å and 2 Tl at 3.69 Å (of which 1 Ag is now 3.61 Å away and 4 Te are now 3.85 to 4.99 Å away), and lies 1.1 Å off the site, and 2 Ag atoms have moved 1.5 to 1.6 Å towards the defect's site.", "Where Ag has a partly filled d or f shell, its levels are less sure, since its structures and spins come from semilocal functionals, and a hybrid too can misplace such a shell. That near the conduction-band bottom, and at so high a charge, (0/−2) may not lie in the gap at all, given the error of the correction for the cell's size."]}, "run_times": {"this_property": ["Our DFT code, r²SCAN single point, 2 runs (12 atoms): 9 s (45 k-points) and 13 s (128 k-points) on 4 vCPUs (Intel Xeon 6975P-C).", "Our DFT code, r²SCAN single point with band energies, 5 runs (12 atoms, 72 k-points): from 12 s (bands at 10 k-points) to 38 s (bands at 87 k-points) on 4 vCPUs, summing to 1.9 min.", "Our DFT code, HSE06 single point with band energies (12 atoms, 54 k-points, bands at 8 k-points): 5.2 min on 16 vCPUs (AMD EPYC).", "Our DFT code, HSE06 single point (12 atoms, 54 k-points): 2.1 min on 16 vCPUs (AMD EPYC).", "Our DFT code, r²SCAN single point with band energies (12 atoms, 72 k-points, bands at 4 k-points): 17 s on 4 vCPUs (AMD EPYC).", "Our DFT code, r²SCAN DFPT Γ-point phonons, permittivity and Born charges with their ground state (12 atoms, 72 k-points, 270-point k-mesh for the density and further k-points of its own for the field's response): 3.3 min on 16 vCPUs (AMD EPYC).", "pydefect, finite-size charge corrections, 20 runs: 2 to 3 s each on 4 vCPUs, summing to 49 s.", "Our DFT code, HSE06 single point of the perfect supercell for the step to the valence-band top (48 atoms, 1 k-point): 33 s on 16 vCPUs (Intel Xeon).", "Our DFT code, HSE06 single point with band edges for the step to the valence-band top (12 atoms, 60 k-points): 36 s on 16 vCPUs (Intel Xeon).", "Its runs, timed or not, include those on the perfect crystal, and the semilocal search for the defect's structures."]}}